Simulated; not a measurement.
{"formula": "Cu2CdSnSe2S2", "space_group": "Fmm2", "property": "point defect", "of": {"defect": "F on Se's site"}, "method": {"name": "HSE06 supercell at one k-point, with the atoms held where r²SCAN left them after a search in PBEsol, and corrected for its size", "program": "VASP 6.6.1, with our DFT code for the band gap and the permittivities, and pydefect 0.10.1 for the correction"}, "notes": ["Only the nearest neighbours are listed, so longer bonds may be left out.", "The remaining notes are on the crystal's structure and ground state.", "r²SCAN puts Cu's and Ag's filled d levels too high, so such a compound's gap is typically 0.6 to 1.1 eV too narrow, and can close."], "caution": "Some of these results are doubtful; see the notes after them.", "structure": {"cell": {"a": 8.08, "b": 8.071, "c": 11.194}, "sites": [["Cu", "8b", 0.25, 0.25, 0], ["Cd", "4a", 0, 0, 0.2282], ["Sn", "4a", 0, 0, 0.7345], ["Se", "8d", 0.2464, 0, 0.8776], ["S", "8c", 0, 0.2393, 0.5976]], "relaxed_in": "r²SCAN", "starting_structure": "a calculated one from the Open Quantum Materials Database"}, "values": {"host_band_gap_eV": 0.86}, "ground_state": {"method": "r²SCAN", "program": "our DFT code", "energy_above_hull_meV_per_atom": 20, "magnetic_order": "none"}, "notes_on_the_results": {"notes": ["Charges from +1 to −1 were calculated, in a supercell of 48 atoms whose images lie 10.6 Å apart. There, at one mean-value k-point, away from Γ, VASP relaxed eleven defect structures with PBEsol, and then, with r²SCAN, the best at each charge that the defect held. A relaxation stops, often at its first step in the second functional, once it is predicted to gain under 4 meV more in the first or 8 meV in the second, and that gain is counted. One that runs out of steps may have up to 50 meV left. The size correction (after Kumagai and Oba) uses a static permittivity of 12.5 to 12.8 by axis, from our DFT code's perturbation theory with r²SCAN. That functional gives this crystal a direct gap of only 0.19 eV, so the permittivity is a rough one, from a coarse k-mesh that avoids the points of high symmetry.", "VASP then ran HSE06 on three of the defect's structures and on the perfect cell, with the atoms held. Those are the states that were stable in r²SCAN or might become so, and the hybrid hasn't tested any other charge. The valence-band top is the perfect cell's highest level, moved by r²SCAN's step from its k-point to the true top, and the gap of 0.9 eV is HSE06's by our DFT code. These values leave out spin–orbit coupling, which narrows the ground state's gap by 0.02 eV.", "As the Fermi level rises through the gap, the defect's charge seems to go from +1 to −1. (+1/−1) isn't settled: at a charge of 0, not every starting structure settled in the search for a distortion that traps its electron. Whatever that state's energy, the charges +1 and −1 cross 0.80 eV above the valence-band top and 0.06 eV below the conduction-band bottom, so the donor level is at least that deep. The charge of −1 may not be stable at all, since the state at a charge of 0 may lie lower.", "Counting from the valence-band top, the study from r²SCAN's energies, in the same gap, has (+1/−1) unsettled at 0.69 eV.", "At a charge of +1, it has 1 Sn at 2.02 Å and 1 Cd at 2.35 Å, where Se had 2 Cu at 2.44 Å, 1 Sn at 2.56 Å and 1 Cd at 2.64 Å (of which 2 Cu are now 3.60 to 3.67 Å away), and lies 1.0 Å off the site. At a charge of −1, it has 2 Cu at 2.23 Å and 1 Cd at 2.35 Å, where Se had 2 Cu at 2.44 Å, 1 Sn at 2.56 Å and 1 Cd at 2.64 Å (of which 1 Sn is now 2.90 Å away), and lies 0.7 Å off the site.", "Not every starting structure settled in the search for a distortion that traps an electron at a charge of +1, so a lower state at a charge of 0 may have been missed.", "These further numbers aren't settled. By HSE06's own states, at +1, 0 and −1, (+1/0) lies 0.31 eV inside the conduction band."], "on_the_method": {"known_error": "Twenty donors' levels were 0.13 eV from measured ones on average, but the eight deeper than 0.1 eV were 0.3 off and the worst 1.2."}}, "run_times": {"this_property": ["Our DFT code, r²SCAN single point (8 atoms, 4×4×4 k-mesh): 8 s on 4 vCPUs (AMD EPYC).", "Our DFT code, HSE06 single point with band energies, 2 runs (8 atoms, 75 k-points): 71 s (bands at 2 k-points) and 96 s (bands at 4 k-points) on 16 vCPUs (AMD EPYC).", "Our DFT code, HSE06 single point (8 atoms, 75 k-points): 55 s on 16 vCPUs (AMD EPYC).", "Our DFT code, r²SCAN single point with band energies (8 atoms, 5×5×5 k-mesh, bands at 4 k-points): 13 s on 4 vCPUs (AMD EPYC).", "Our DFT code, r²SCAN DFPT permittivity and Born charges with their ground state (8 atoms, 4×4×4 k-mesh): 3.3 min on 16 vCPUs (AMD EPYC).", "Our DFT code, r²SCAN DFPT Γ-point phonons with their ground state (8 atoms, 4×4×4 k-mesh): 11 min on 16 vCPUs (AMD EPYC).", "pydefect, finite-size charge corrections, 12 runs: 2 to 3 s each on 4 vCPUs, summing to 34 s.", "Its runs, timed or not, include those on the perfect crystal, and the semilocal search for the defect's structures."]}}